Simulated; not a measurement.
{"formula": "RbP4N7", "space_group": "Pnma", "property": "large polarons", "method": {"name": "r²SCAN, by Fröhlich's model and Feynman's solution of it, from the band masses, the Born charges and the vibrations at Γ", "program": "dft", "known_error": "In our tests on six simple semiconductors and halides, the electrons' coupling lay within 20% of the value that follows from measurements in five (listed by Devreese, arXiv:cond-mat/0004497) and was half of it in CuCl (whose measured phonon we took from memory), and holes, edges of d or f bands and compounds of Pb, Bi or Po weren't tested."}, "notes": ["Masses are in electron masses, at the polar phonons' energy from each band edge, and α is the Fröhlich coupling. The model leaves out short-range forces, which can trap a carrier whatever its α.", "Here k is in the reciprocal vectors of the cell that is given.", "The remaining notes are on the crystal's structure and ground state.", "The gap in r²SCAN is typically 20 to 30% too narrow, by our tests."], "caution": "The crystal's structure or ground state is in some doubt; see the notes after the results.", "structure": {"cell": {"a": 9.913, "b": 12.34, "c": 4.695}, "sites": [["Rb", "4c", 0.1476, 0.25, 0.2273], ["P", "8d", 0.0885, 0.6301, 0.2143], ["P", "8d", 0.1567, 0.4999, 0.7217], ["N", "4c", 0.3714, 0.25, 0.7967], ["N", "8d", 0.0601, 0.1005, 0.6802], ["N", "8d", 0.1137, 0.6059, 0.8842], ["N", "8d", 0.2004, 0.5439, 0.3863]], "relaxed_in": "r²SCAN", "starting_structure": "a calculated one from the Materials Project"}, "values": {"electron_frohlich_coupling": 1.63, "electron_polaron_binding_meV": 156, "electron_polaron_mass_m_e": 1.3, "hole_frohlich_coupling": 2.92, "hole_polaron_binding_meV": 283, "hole_polaron_mass_m_e": 5.4, "mean_longitudinal_polar_phonon_meV": 93}, "ground_state": {"method": "r²SCAN", "program": "dft", "energy_above_hull_meV_per_atom": 0, "magnetic_order": "none"}, "notes_on_the_results": {"notes": ["ε∞ is 3.92 and ε₀ is 8.16, and 1/ε∞ − 1/ε₀, as a mean over directions, is 0.133. The longitudinal polar modes that screen most lie between 41 and 169 meV. One mean stands for them only roughly.", "Electrons, at a point near k = (0, 0, 0.33): the conductivity mass is 0.91, and α uses ⟨√m⟩² = 0.92. Summed over the polar modes, α is 1.63, and with a mean phonon of 94 meV the length √(ħ/2mω) is 6.6 Å. The polaron is bound by 156 meV, and its mass is 1.3. By direction and band, the masses run from about 0.54 to 1.7 or more, so one mass stands for them only roughly.", "Holes, at the zone-boundary point k = (0.5, 0, 0.5): the conductivity mass is 2.2, and α uses ⟨√m⟩² = 2.9, over 2 bands. Summed over the polar modes, α is 2.92, and with a mean phonon of 93 meV the length √(ħ/2mω) is 3.8 Å. The polaron is bound by 283 meV, and its mass is 5.4. With the band's anisotropy, the coupling adds to the polaron's mass, to first order, as α = 4.21 would in a round band. The bands' mixing, which is left out, would make the polaron heavier. By direction and band, the masses run from about 0.81 to 25 or more, so one mass stands for them only roughly. So heavy a carrier, with so short a length, may really be a small polaron, which this model doesn't describe.", "Each band within 0.12 eV of an edge is calculated out to 0.4 Å⁻¹ from it, and interpolated smoothly between the calculated directions. The conductivity mass is from the carriers' mean squared speed in those bands, by Boltzmann's weights. Their kT is set to two fifths of the phonons' energy, so that a parabolic band's current would be carried at that energy.", "For the coupling and the range of masses, a band is taken as a parabola in each direction, which understates α and the polaron's mass where it flattens further out. Where it doesn't reach the phonons' energy, the parabola is fitted where it comes nearest to that, and is rough. In the coupling, a split-off band counts by its Boltzmann factor at 300 K, or is left out if it's over 0.04 eV away and flat in some direction. A polaron's mass is the conductivity mass times the factor that Feynman's whole solution gives for the ellipsoid that best fits its band.", "The remaining notes are on the crystal's structure and ground state.", "Learned potentials relaxed some other structures of this formula and put them higher, and DFT didn't calculate them, so one may still be lower."]}, "run_times": {"this_property": ["r²SCAN DFPT Γ-point phonons, permittivity and Born charges with their ground state (48 atoms, 16 k-points, further k-points of its own for the field's response): 2.0 min on 16 vCPUs (Intel Xeon).", "r²SCAN single point with band energies, 2 runs (48 atoms, 16 k-points): 60 s (bands at 105 k-points) and 64 s (bands at 56 k-points) on 16 vCPUs (Intel Xeon).", "r²SCAN single point with band energies (48 atoms, 16 k-points, bands at 169 k-points): 86 s on 16 vCPUs (Intel Xeon).", "Together these used 88 vCPU-minutes."]}}